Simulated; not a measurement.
{"formula": "Ca5Zr3F22", "space_group": "P2_12_12", "property": "effective masses", "method": {"name": "r²SCAN without spin–orbit coupling or phonons, as the bare bands' conductivity masses, averaged over each edge's carriers at 300 K", "program": "The DFT code and BoltzTraP2 26.3.1"}, "notes": ["A carrier's mass is the harmonic mean over directions.", "The distance to the next band is the least at one k-point, among the states within 0.1 eV of the edge.", "A density-of-states mass gives the effective density of states at 300 K, and can lie under the conductivity mass where a band isn't parabolic.", "Values are capped at 50 mₑ. A heavier mass is only rough, and the interpolation's noise can make it far too light.", "Coordinates of k are in the reciprocal axes of the conventional cell.", "The remaining notes are on the crystal's structure and ground state.", "The gap of a halide in r²SCAN is typically 25 to 35% too narrow, by our tests."], "caution": "Some of these results are doubtful; see the notes after them.", "structure": {"cell": {"a": 7.387, "b": 9.993, "c": 9.893}, "sites": [["Ca", "2a", 0, 0, 0.0183], ["Ca", "2a", 0, 0, 0.4621], ["Ca", "2b", 0, 0.5, 0.9409], ["Ca", "4c", 0.2366, 0.2885, 0.2475], ["Zr", "2b", 0, 0.5, 0.5392], ["Zr", "4c", 0.2475, 0.2123, 0.7772], ["F", "4c", 0.0037, 0.1971, 0.8788], ["F", "4c", 0.0167, 0.6552, 0.1204], ["F", "4c", 0.0574, 0.8506, 0.2904], ["F", "4c", 0.0647, 0.1528, 0.6291], ["F", "4c", 0.0818, 0.6165, 0.3709], ["F", "4c", 0.0887, 0.3905, 0.7139], ["F", "4c", 0.2166, 0.0093, 0.8296], ["F", "4c", 0.2215, 0.6111, 0.605], ["F", "4c", 0.2254, 0.3939, 0.4684], ["F", "4c", 0.2385, 0.1127, 0.1053], ["F", "4c", 0.2409, 0.8515, 0.0671]], "relaxed_in": "r²SCAN", "starting_structure": "a measured one from the Crystallography Open Database"}, "values": {"electron_mass_mₑ": "over 50", "electron_masses_by_direction_mₑ": {"along a": "over 50", "along b": "over 50", "along c": "over 50"}, "electron_density_of_states_mass_mₑ": 29, "effective_density_of_conduction_states_at_300_K_per_cm3": 4e+21, "conduction_bottom_at": "zone-boundary point k = (0, 0, 0.5)", "distance_to_the_next_conduction_band_eV": 0.0, "hole_mass_mₑ": 10, "hole_masses_by_direction_mₑ": {"along b": 4.0, "along a": 32, "along c": "over 50"}, "hole_density_of_states_mass_mₑ": 10, "effective_density_of_valence_states_at_300_K_per_cm3": 8.2e+20, "valence_top_at": "zone-boundary point k = (0, 0, 0.5)", "distance_to_the_next_valence_band_eV": 0.0}, "ground_state": {"method": "r²SCAN", "program": "dft", "energy_above_hull_meV_per_atom": 0, "magnetic_order": "none"}, "notes_on_the_results": {"notes": ["Electrons, whose edge lies at the zone-boundary point k = (0, 0, 0.5): 410 mₑ along a, 1000 along b and 2400 along c, with a harmonic mean of 790. Their density-of-states mass, with all bands and valleys, is 29.4 mₑ. Two bands meet at the edge.", "Holes, whose edge lies at the zone-boundary point k = (0, 0, 0.5): 3.95 mₑ along b, 31.6 along a and 240 along c, with a harmonic mean of 10.4. Their density-of-states mass, with all bands and valleys, is 10.2 mₑ. At the edge's own wavevector, the next band lies 0.07 eV lower. Among the states within 0.1 eV of the edge, that vertical distance falls to zero."], "on_the_method": {"known_error": "We have no test on bands as narrow as its electrons' and holes', whose masses depend strongly on the functional, and whose real carriers often hop as small polarons."}}, "run_times": {"this_property": ["r²SCAN single point with band energies, 8 runs (60 atoms, 3×3×3 k-mesh): from 29 s (bands at 2 k-points) to 4.7 min (bands at 160 k-points) on 16 vCPUs (AMD EPYC), summing to 23 min.", "BoltzTraP2, band interpolation and Boltzmann transport (60 atoms, 19 bands, 192 irreducible k-points): 4 s on 4 vCPUs (AMD EPYC).", "Together these used 6.2 vCPU-hours."]}}